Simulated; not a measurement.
{"formula": "CaY4S4", "space_group": "C2/m", "property": "relaxed structure and formation energy", "method": {"name": "r²SCAN", "program": "dft", "known_error": "On compounds other than oxides and halides in our tests, it missed measured formation enthalpies by 0.06 eV per atom and volumes by 1.6% on average. Its competing phases and elements may have used any of our builds. Put on one zero, their energies agreed within 0.13 meV per atom in nine of ten, but about one magnetic run in fifty ended in another state."}, "notes": ["A learned potential took the relaxation's first steps, and DFT finished it. No distortion of lower symmetry was looked for, except any that an order of spins or orbitals brings, so the crystal may be unstable against one.", "The hull is built from a list of measured and predicted phases of these elements, in the same method. Most of those were relaxed by a learned potential and then loosely by DFT, which in a few left the potential's cell as it was.", "In our tests the cohesive energies of 22 transition metals missed by 0.4 eV per atom on average, and a compound carries its elements' errors in proportion.", "The states at the Fermi level are averaged over about 0.1 eV.", "A label such as Y1 counts that element's sites, in the structure's order.", "The formation energy is relative to fcc Ca, hcp Y (ferromagnetic in r²SCAN, unlike the real metal; the moments lower that metal by about 40 meV per Y atom) and orthorhombic S₈.", "Our list of phases has no other structure of this formula, so none was compared."], "values": {"formation_energy_eV_per_atom": -2.026, "energy_above_hull_meV_per_atom": 38, "cohesive_energy_eV_per_atom": 5.4, "band_gap_eV": 0.0, "states_at_fermi_level_per_eV_per_atom": 0.53, "unenhanced_sommerfeld_coefficient_mJ_per_K2_per_mol_of_atoms": 1.24, "density_g_per_cm3": 4.17, "volume_Å3_per_atom": 23.17, "magnetic_order": "none", "dimensions_of_bonding": 3, "is_polar": false, "nearest_neighbours_Å": {"Y–S": 2.73, "Ca–S": 2.74}, "neighbours": {"Ca": "6 S (2 at 2.74 and 4 at 2.78 Å) [CaS₆ octahedron]", "Y1": "5 S (2 at 2.75, 1 at 2.78 and 2 at 2.79 Å) [YS₅ square pyramid]", "Y2": "4 S (1 at 2.73, 2 at 2.74 and 1 at 2.76 Å) [YS₄, with angles of 89, 91 and 180°]", "S1": "5 Y (1 at 2.73, 2 at 2.74 and 2 at 2.75 Å) and 1 Ca at 2.74 Å", "S2": "4 Y (1 at 2.76, 1 at 2.78 and 2 at 2.79 Å) and 2 Ca at 2.78 Å"}, "shortest_distances_of_other_pairs_Å": {"Y–Y": 3.8, "Ca–Y": 3.87, "Ca–Ca": 3.89}, "lowest_mixture_of_other_formulas": [{"formula": "Y6S5", "space_group": "C2/m", "share_of_atoms": 0.733, "formation_energy_eV_per_atom": -2.068, "structure_is_from": "Alexandria"}, {"formula": "CaS", "space_group": "Fm-3m", "share_of_atoms": 0.222, "formation_energy_eV_per_atom": -2.461, "structure_is_from": "the Materials Project"}, {"formula": "Y", "share_of_atoms": 0.044}], "energy_above_that_mixture_meV_per_atom": 38}, "structure": {"cell": {"a": 12.992, "b": 3.893, "c": 9.551, "beta": 120.29}, "sites": [["Ca", "2a", 0, 0, 0], ["Y", "4i", 0.1962, 0, 0.7871], ["Y", "4i", 0.4002, 0, 0.6017], ["S", "4i", 0.1993, 0, 0.3025], ["S", "4i", 0.3954, 0, 0.0967]], "relaxed_in": "r²SCAN", "before_relaxation": {"source": "a calculated one from the Alexandria database", "space_group": "C2/m", "cell": {"a": 13.014, "b": 3.896, "c": 9.561, "beta": 120}, "sites": [["Ca", "2a", 0, 0, 0], ["Y", "4i", 0.199, 0, 0.7907], ["Y", "4i", 0.401, 0, 0.6008], ["S", "4i", 0.1988, 0, 0.3033], ["S", "4i", 0.3959, 0, 0.0981]]}}, "notes_on_the_results": {"notes": ["Through its 6 S, Ca shares edges with 2 Ca and 10 Y, and corners with 6 Y. Through its 5 S, Y1 shares edges with 3 Ca and 5 Y, and corners with 2 Ca and 7 Y (Y–S–Y 88 to 179°). Through its 4 S, Y2 shares edges with 2 Ca and 3 Y, and corners with 1 Ca and 9 Y (Y–S–Y 88 to 179°).", "No lower state came from starting with parallel or opposed spins. The first, coarse run had moments, which died in the relaxation."]}, "run_times": {"relaxation_and_ground_state": ["The learned potential PET-MAD, first guess at the structure, which DFT may not use (9 atoms): 17 s on 4 vCPUs (Intel Xeon).", "r²SCAN single point, 7 runs (9 atoms): from 9 s (192 k-points, light settings) to 28 s (144 k-points, spin-polarised, light settings) on 4 vCPUs (AMD EPYC), summing to 2.2 min.", "r²SCAN single point, 5 runs: from 9 s (9 atoms, 432 k-points) to 27 s (18 atoms, 96 k-points, spin-polarised, light settings) on 16 vCPUs (AMD EPYC), summing to 1.7 min.", "r²SCAN relaxation, 3 runs (9 atoms): from 16 s (432 k-points, 4 steps) to 32 s (200 k-points, spin-polarised, 6 steps) on 16 vCPUs (AMD EPYC), summing to 77 s.", "r²SCAN single point with band energies (9 atoms, 216 k-points, bands at 315 k-points): 14 s on 16 vCPUs (AMD EPYC).", "Together these used 61 vCPU-minutes."]}}